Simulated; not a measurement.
{"title": "On fluorinated α-Al₂O₃(0001), with 10.2 F per nm², TiCl₄ hands one Cl to one Al atom that has 2 already, and leaves with one of the surface's halogen atoms", "sort": "barrier of a ligand exchange", "process": "A model of a step in thermal atomic layer etching. Materials and reagents are varied systematically, so this pair needn't be a known or workable etch.", "equation": "F* + TiCl₄ → Cl* + TiFCl₃", "notation": "A star marks what is bound to the surface. Each gas is the one written molecule, though some would condense or form dimers, as those of Al and Ga do strongly.", "surface": "fluorinated α-Al₂O₃(0001), with 10.2 F per nm². The reacting atom is one of the top Al atoms, chosen for its bonds to F. Before any exchange it has 2 O and 2 F as neighbours, of which 1 F is terminal. Only paths that hand the ligand to that atom were searched. It already carries 2 Cl in place of as many of the surface's F, in the lowest form that a search with the potential and DFT's relaxations found. That state may be metastable, since the learned potential met a form 1.02 eV below its own lowest, in which a ligand was no longer bonded to the reacting atom, and which DFT didn't calculate.", "series": [{"series": "On fluorides and fluorinated surfaces, TiCl₄ hands one Cl to a metal atom that has 2 already, and leaves with one of the surface's halogen atoms", "what_changes": "the surface", "here": "fluorinated α-Al₂O₃(0001), with 10.2 F per nm²"}, {"series": "On fluorinated α-Al₂O₃(0001), with 10.2 F per nm², a reagent hands one Cl to one Al atom that has 2 already, and leaves with one of the surface's halogen atoms", "what_changes": "the reagent", "here": "TiCl₄"}, {"series": "On fluorinated α-Al₂O₃(0001), with 10.2 F per nm², TiCl₄ hands one Cl after another to one Al atom", "what_changes": "the number that the atom has already", "here": 2}], "method": {"slab": "The slab was cut from the bulk crystal, with 4 Al–O₃–Al layers, of which the lowest is held. Some of the top layer's O were each exchanged for two F, at places that were sought with the learned potential PET-MAD and ranked in r²SCAN+rVV10. Its back has the same ending, which is held too. For this record DFT relaxed all but the 42 held atoms of the slab's 154 (Al₅₆O₇₀Cl₂F₂₆), in a periodic cell of 12.58 by 12.58 Å at 120° (1.37 nm²) that is 30 Å high.", "dft": "Plane-wave PAW DFT, with a cutoff of 570 eV (around which the plane waves fade out), the Γ point alone, Gaussian smearing of 0.02 eV and a dipole correction. Each gas is one molecule in a box, at the same cutoff. Structures were converged on r²SCAN+rVV10's own forces, to 0.03 eV/Å unless a doubt says otherwise, by our optimiser, in which a learned potential only chooses the next point. Each energy is then a single point with a search for lower electronic states, magnetic ones included. The values in HSE06-D3(BJ), rev-vdW-DF2, RPBE and ωB97M-V are such single points on r²SCAN+rVV10's structures, and not those methods' own minima or saddles. RPBE has no dispersion term, so can put a state that dispersion binds, as it does a large adsorbed molecule, far too high.", "search": "Paths were searched with the potential PET-MAD (PET-MAD-S 1.6, learned from r²SCAN without spin), with D3(BJ) added. From 64 choices of reacting atoms it relaxed 247 poses with the bonds half made, tried to climb from 49 of them to saddles, and drove the bonds from 20 other starts, and found 22 paths, repeats included. The choices were of these sorts: Ti goes to a terminal F that isn't bonded to that Al atom; Ti goes to a bridging F that isn't bonded to that Al atom. 3 of the lowest paths were then tried in DFT. The record gives one that runs downhill from the gas if there is one, and otherwise the lowest, preferring those without side reactions. A lower path, or another reaction altogether, may exist. Any barrier between the gas and the path's start wasn't searched for in DFT. Where a path's products lie above its saddle, it was ranked mostly by their energy in the potential.", "zero_point_terms": "They are harmonic, from the vibrations of 15 atoms at and around the reacting bonds, with all the others held.", "warnings": "The optimiser's points go through the program's interface for dynamics, which can warn of a trajectory's energy whenever the search jumps to an unrelated structure. A real change of electronic state at a given structure shows against its single point, and is then listed as a doubt."}, "known_errors": ["This sort missed our check against the temperatures at which chlorosilanes begin to exchange Cl for F on fluoride powders, which tests only an order. Over 14 cases, the path's highest point over the free reagent in r²SCAN+rVV10 put 16 of 22 like pairs (73%) in the measured order, where the mark was 75% and chance gives 50%. No other reagent or sort of surface was tested. Si(CH₃)₄, which doesn't react, lay above SiCl₄ on 5 of the 5 fluorides that have both values, where the mark was 5 of 6. No single step's measured barrier was found.", "A search with twice the effort and another seed led DFT to a highest saddle or a product over 0.1 eV lower in 8 of 28 repeated cases (by up to 1.19 eV), and to another sort of outcome in 3. On bare oxides alone, it found a lower one in 4 of 7. A finer k-mesh changed 14 cases' energies by 0.003 eV on average (0.4% of their mean size), and by at most 0.01.", "Molecules and crystals passed our check of the changes between like cases, against measured or tabulated enthalpies, which include the vibrations that these energies lack. r²SCAN+rVV10's mean errors, with their shares of the enthalpies' mean size, were 0.17 eV (5%) for 19 sublimations of halides, 0.10 eV (9%) for 13 gaseous dimers and adducts, 0.31 eV (33%) for 9 gas reactions that each exchange two to four F for Cl (half of it from InF₃ alone) and 0.33 eV (35%) for 4 reactions that form gaseous acetylacetonates. In the first two groups its values mostly lie above the enthalpies. On r²SCAN+rVV10's structures the four shares were 4, 8, 50 and 52% in HSE06-D3(BJ); 11, 10, 39 and 46% in rev-vdW-DF2; 43, 42, 41 and 53% in RPBE; 4, 5, 35 and 24% in ωB97M-V.", "Energies are electronic ones, extrapolated to no smearing, with no zero-point, thermal or entropy terms and no spin–orbit coupling. They hold for this slab and coverage, and the slab's size wasn't varied for this case.", "No deeper bound state was searched for in this case."], "doubts": ["Some of these results are doubtful; see the notes after them."], "reacting_bonds": {"site_and_mechanism": "Ti goes to a terminal F that isn't bonded to that Al atom", "bonds_to_form": ["Cl158–Al143", "Ti155–F148"], "bonds_to_break": ["Ti155–Cl158"], "bonds_free_to_break_or_stay": ["F148–Al142"]}, "outcome": "No saddle was found on this path, and the barrier is unknown. A rough scan of the bonds' lengths rose 0.75 eV above both the path's start and the products apart.", "values": [{"quantity": "barrier", "definition": "No saddle was found, in r²SCAN+rVV10. The other methods didn't test that.", "eV": null}, {"quantity": "adsorption energy", "definition": "The energy of the adsorbed complex less that of the reactants apart. It's negative where the gas binds. That state is a chemically bound adduct, with Ti155–F147 formed. Only places near the reacting sites were searched.", "eV": {"r²SCAN+rVV10": -0.85, "HSE06-D3(BJ)": -0.92, "rev-vdW-DF2": -0.64, "RPBE": 0.23, "ωB97M-V": -0.83}, "agreement": "The slab's 4 methods with dispersion agree on the sign, and span 0.28 eV, or 33% of r²SCAN+rVV10's value. RPBE, without dispersion, has the opposite sign to r²SCAN+rVV10.", "zero_point_term_to_add_eV": {"r²SCAN+rVV10": 0.03}}, {"quantity": "reaction energy", "definition": "The energy of the products apart less that of the reactants apart. It's negative where the step releases energy. The surface after was relaxed from this path's end, and may not be in its lowest form.", "eV": {"r²SCAN+rVV10": -0.01, "HSE06-D3(BJ)": -0.07, "rev-vdW-DF2": 0.0, "RPBE": 0.01, "ωB97M-V": -0.07}, "agreement": "The slab's 4 methods with dispersion span 0.07 eV.", "zero_point_term_to_add_eV": {"r²SCAN+rVV10": 0.0}}], "notes": ["Once the gas had left, the ligand moved to another atom, from Al143 to Al142.", "DFT also converged a saddle of a proposed path, at +0.08 eV from the reactants apart, which isn't on the path that is given."], "states": {"about": "All of these are r²SCAN+rVV10's, unless a key names another method. An atom's number is its place in the cell, and a bonded neighbour is any atom within about 1.3 times the sum of the covalent radii, which at a saddle can be a mere contact. Energies count from the surface before the step, with any arriving gas far away. A slab's gap and edges are those of the whole thin slab at its k-points, surface states and underside included, so they aren't the material's own. Where a molecule has no bound empty level, its LUMO is a state of its box. The dipole is the whole cell's, and is positive where its positive end is on top.", "in_order": [{"state": "the surface before the step", "is": "a minimum", "lengths_Å": {"F148–Al142": 1.63}, "bonded_neighbours_Å": {"Al142": "F148 1.63, F136 1.87, O129 1.75, O120 1.75", "Al143": "O130 1.76, O125 1.76, Cl153 2.06, Cl154 2.23", "F148": "Al142 1.63"}, "bader_charges_e": {"Al142": 2.6, "Al143": 2.54, "F148": -0.87}, "gap_eV": {"r²SCAN+rVV10": 5.68, "HSE06-D3(BJ)": 6.53}, "band_edges_from_the_vacuum_eV": {"r²SCAN+rVV10": {"highest_filled": -9.28, "lowest_empty": -3.6}, "HSE06-D3(BJ)": {"highest_filled": -9.96, "lowest_empty": -3.43}}, "dipole_e_Å": 0.07}, {"state": "the arriving gas", "is": "a molecule of TiCl₄", "lengths_Å": {"Ti155–Cl158": 2.17}, "bonded_neighbours_Å": {"Ti155": "Cl156 2.17, Cl159 2.17, Cl158 2.17, Cl157 2.17", "Cl158": "Ti155 2.17"}, "bader_charges_e": {"Ti155": 2.03, "Cl158": -0.51}, "homo_lumo_gap_eV": {"r²SCAN+rVV10": 4.07, "HSE06-D3(BJ)": 5.11}}, {"state": "the adsorbed complex", "is": "a minimum off the path, the lowest that was found with the gas whole, which may lie at another site", "energy_eV": -0.85, "lengths_Å": {"Ti155–Cl158": 2.17, "Cl157–Al140": 2.31, "Ti155–F147": 2.11}, "bonded_neighbours_Å": {"Al140": "F147 1.73, F134 2.09, O121 1.75, O133 1.76, Cl157 2.31", "F147": "Al140 1.73, Ti155 2.11", "Ti155": "F147 2.11, Cl159 2.16, Cl158 2.17, Cl156 2.17, Cl157 2.41", "Cl157": "Al140 2.31, Ti155 2.41", "Cl158": "Ti155 2.17"}, "bader_charges_e": {"Al140": 2.59, "F147": -0.85, "Ti155": 2.08, "Cl157": -0.69, "Cl158": -0.45, "sum over the atoms from the gas": 0.02}, "gap_eV": {"r²SCAN+rVV10": 3.58, "HSE06-D3(BJ)": 4.64}, "dipole_e_Å": 0.58, "other_bonds_since_the_reactants": "Al140–Cl157 and F147–Ti155 formed"}, {"state": "the path's start", "is": "a minimum", "energy_eV": -0.56, "lengths_Å": {"Cl158–Al143": 4.12, "Ti155–F148": 2.21, "Ti155–Cl158": 2.34, "F148–Al142": 1.67}, "other_bonds_since_the_reactants": "Al140–Cl158 formed"}, {"state": "the path's end", "is": "no minimum, but the point to which the atoms were dragged", "energy_eV": 0.74, "lengths_Å": {"Cl158–Al143": 2.84, "Ti155–F148": 1.92, "Ti155–Cl158": 3.78, "F148–Al142": 1.76}, "other_bonds_since_the_reactants": "Al140–Cl158 formed, and F134–Al140 parted"}, {"state": "the surface after the step", "is": "a minimum", "lengths_Å": {"Cl158–Al143": 4.85}, "bonded_neighbours_Å": {"Al142": "O129 1.75, O120 1.75, F136 1.88, Cl158 2.06", "Al143": "O130 1.76, O125 1.76, Cl153 2.06, Cl154 2.23", "Cl158": "Al142 2.06"}, "bader_charges_e": {"Al142": 2.56, "Al143": 2.54, "Cl158": -0.81}, "gap_eV": {"r²SCAN+rVV10": 5.66, "HSE06-D3(BJ)": 6.51}, "band_edges_from_the_vacuum_eV": {"r²SCAN+rVV10": {"highest_filled": -9.15, "lowest_empty": -3.49}, "HSE06-D3(BJ)": {"highest_filled": -9.82, "lowest_empty": -3.31}}, "dipole_e_Å": 0.16, "other_bonds_since_the_reactants": "Al142–Cl158 formed"}, {"state": "the leaving gas", "is": "a molecule of TiCl₃F", "lengths_Å": {"Ti155–F148": 1.74}, "bonded_neighbours_Å": {"F148": "Ti155 1.74", "Ti155": "F148 1.74, Cl156 2.18, Cl157 2.18, Cl159 2.18"}, "bader_charges_e": {"F148": -0.59, "Ti155": 2.13}, "homo_lumo_gap_eV": {"r²SCAN+rVV10": 4.17, "HSE06-D3(BJ)": 5.21}}]}, "structures": {"about": "Positions in Å of the reacting groups and the atoms that hold them, with the vacuum along +z. The minima and saddles are r²SCAN+rVV10's. The slab is periodic in its plane, so two bonded atoms may be printed a cell apart.", "the path's start": "O120 5.06 9.75 14.73; O125 0.59 11.27 14.73; O129 2.26 9.28 14.75; O130 -2.23 10.79 14.79; F136 3.25 11.86 14.78; Al140 2.71 14.80 15.67; Al142 3.55 10.19 15.44; Al143 -0.86 11.37 15.73; F148 3.47 10.34 17.10; Cl153 -0.65 10.69 17.68; Cl154 -1.30 13.55 15.73; Ti155 4.02 11.75 18.72; Cl156 3.00 10.40 20.07; Cl157 6.02 11.02 18.18; Cl158 2.54 12.99 17.40; Cl159 4.57 13.41 19.99", "the surface after the step": "O120 5.05 9.76 14.72; O125 0.57 11.27 14.74; O129 2.28 9.30 14.75; O130 -2.24 10.80 14.78; F136 3.23 11.90 14.79; Al140 2.67 14.89 15.51; Al142 3.55 10.20 15.53; Al143 -0.87 11.37 15.73; Cl153 -0.71 10.67 17.67; Cl154 -1.30 13.55 15.71; Cl158 3.54 10.51 17.57"}, "notes_on_the_results": {"doubts": ["Another proposed path, which might be lower, came to nothing in DFT. What stays took another site."]}, "run_times": ["search for low forms with the learned potential PET-MAD and D3(BJ), 3 runs (154 atoms): 1,276 to 2,393 s each on 16 vCPUs (AMD EPYC).", "r²SCAN+rVV10 relaxation, with the learned potential PET-MAD choosing the steps, 11 runs (154 to 159 atoms): 112 to 509 s each on 16 vCPUs (AMD EPYC, Intel Xeon).", "r²SCAN+rVV10 single point, with a search for lower electronic states, 12 runs (154 to 159 atoms): 56 to 230 s each on 16 vCPUs (AMD EPYC, AMD EPYC 9755, Intel Xeon, Intel Xeon 6975P-C).", "search for a molecule's low forms with the learned potential OrbMol-v2, 2 runs (5 atoms): 14 to 16 s each on 8 vCPUs (AMD EPYC).", "search for the step's paths with the learned potential PET-MAD and D3(BJ) (159 atoms): 9,851 s on 16 vCPUs (Intel Xeon).", "r²SCAN+rVV10 relaxation of a molecule in the DFT code, with the learned potential PET-MAD choosing the steps, 3 runs (5 atoms): 20 to 43 s each on 8 vCPUs (AMD EPYC, Intel Xeon).", "r²SCAN+rVV10 single point of a molecule in the DFT code, with a search for lower electronic states, 5 runs (5 atoms): 30 to 68 s each on 8 vCPUs (AMD EPYC, Intel Xeon).", "r²SCAN+rVV10 search for saddles and their ends in the DFT code, with the learned potential PET-MAD choosing the steps (159 atoms): 4,331 s on 16 vCPUs (AMD EPYC).", "rev-vdW-DF2 single point of a molecule in the DFT code, with a search for lower electronic states, 4 runs (5 atoms): 15 to 27 s each on 8 vCPUs (AMD EPYC).", "RPBE single point of a molecule in the DFT code, with a search for lower electronic states, 4 runs (5 atoms): 8 to 14 s each on 8 vCPUs (AMD EPYC).", "HSE06-D3(BJ) single point of a molecule in the DFT code, with a search for lower electronic states, 2 runs (5 atoms): 21 to 23 s each on 8 vCPUs (AMD EPYC).", "ωB97M-V single point of a molecule in the DFT code, with a search for lower electronic states, 2 runs (5 atoms): 53 to 58 s each on 8 vCPUs (AMD EPYC).", "rev-vdW-DF2 single point, with a search for lower electronic states, 4 runs (154 atoms): 43 to 74 s each on 16 vCPUs (AMD EPYC, Intel Xeon 6975P-C).", "RPBE single point, with a search for lower electronic states, 4 runs (154 atoms): 32 to 111 s each on 16 vCPUs (AMD EPYC, Intel Xeon).", "HSE06-D3(BJ) single point, with a search for lower electronic states (154 atoms): 15 s on one H100.", "ωB97M-V single point, with a search for lower electronic states (154 atoms): 33 s on one H100.", "rev-vdW-DF2 single points on 2 structures in the DFT code, with a search for lower electronic states (159 atoms): 112 s on 16 vCPUs (AMD EPYC).", "RPBE single points on 2 structures in the DFT code, with a search for lower electronic states (159 atoms): 82 s on 16 vCPUs (AMD EPYC).", "HSE06-D3(BJ) single points on 2 structures in the DFT code, with a search for lower electronic states (159 atoms): 30 s on one H100.", "ωB97M-V single points on 2 structures in the DFT code, with a search for lower electronic states (159 atoms): 69 s on one H100.", "r²SCAN+rVV10 force constants by finite differences in the DFT code, 3 runs (154 to 159 atoms): 536 to 1,234 s each on 16 vCPUs (AMD EPYC, Intel Xeon Platinum 8488C).", "r²SCAN+rVV10 force constants by finite differences in the DFT code, 2 runs (5 atoms): 84 to 97 s each on 8 vCPUs (AMD EPYC).", "HSE06-D3(BJ) single point, with a search for lower electronic states, 3 runs (154 atoms): 13 to 18 s each on one H200.", "ωB97M-V single point, with a search for lower electronic states, 3 runs (154 atoms): 26 to 33 s each on one H200.", "r²SCAN+rVV10 relaxation of a molecule in the DFT code, with the learned potential OrbMol-v2 choosing the steps, 2 runs (5 atoms): 15 to 17 s each on 16 vCPUs (AMD EPYC).", "HSE06-D3(BJ) single point of a molecule in the DFT code, with a search for lower electronic states (5 atoms): 10 s on one H100.", "ωB97M-V single point of a molecule in the DFT code, with a search for lower electronic states, 2 runs (5 atoms): 13 to 16 s each on one H200.", "HSE06-D3(BJ) single point of a molecule in the DFT code, with a search for lower electronic states (5 atoms): 14 s on one H200."]}